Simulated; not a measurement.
{"formula": "Sr3In5", "space_group": "Cmcm", "property": "surface energy and work function", "of": {"face": "(0 1 0)", "termination": "2 Sr, with 2 In at 0.34 Å beneath it as cut"}, "method": {"name": "r²SCAN on a slab", "program": "dft", "known_error": "In our r²SCAN tests, work functions were 0.2 eV too low on average and up to 0.7 (37 faces of 16 crystals), and five elements' mean surface energies within 21% of measurement; compounds' are untested."}, "notes": ["The surface stress is rough: in our test on one face of a metal, it went from 0.8 to 1.9 N/m with the mesh and the thickness.", "The cut breaks 16.8 Sr–In (3.49 to 3.72 Å), 12.0 Sr–Sr (4.22 to 4.35 Å) and 2.4 In–In (3.01 Å) bonds per nm², for the two new faces together.", "The slab is bare and stoichiometric. A learned potential (PET-OMat) chose its cut and starting positions, from which r²SCAN relaxed it. A reconstruction may have been missed, and no other thickness was tried."], "structure": {"cell": {"a": 4.981, "b": 12.007, "c": 16.772}, "sites": [["Sr", "4c", 0, 0.1347, 0.25], ["Sr", "8f", 0, 0.412, 0.1091], ["In", "4c", 0, 0.8443, 0.25], ["In", "8f", 0, 0.1162, 0.0333], ["In", "8f", 0, 0.2914, 0.6013]], "relaxed_in": "r²SCAN", "starting_structure": "a calculated one from the Materials Cloud three-dimensional crystals database, as copied in the data set Massive Atomic Diversity", "slab": {"atoms": 32, "thickness_A": 12.0, "surface_cell": {"a": 4.98, "b": 16.77, "gamma": 90.0}}}, "values": {"surface_energy_J_per_m2": 0.53, "work_function_eV": 2.83, "tensile_surface_stress_averaged_over_directions_N_per_m": 0.6, "outer_atoms_move_out_from_slab_middle_A": {"Sr": -0.02}}, "ground_state": {"method": "r²SCAN", "program": "dft", "energy_above_hull_meV_per_atom": 3, "magnetic_order": "none"}, "run_times": {"this_property": ["The learned potential PET-OMat, first guess at the structure, which DFT may not use (16 atoms): 10 s on 4 vCPUs (AMD EPYC).", "The learned potential PET-OMat, screening and relaxations of candidate slabs, 3 runs (at most 112 atoms): from 35 s (1 face) to 5.2 min (14 faces) on 16 vCPUs (AMD EPYC), summing to 6.4 min.", "r²SCAN relaxation in a fixed cell, 4 runs (cell with vacuum, 4 steps): from 33 s (32 atoms, 24 k-points) to 78 s (80 atoms, 9 k-points) on 16 vCPUs (AMD EPYC), summing to 3.5 min.", "r²SCAN single point, 8 runs: from 25 s (16 atoms, 484 k-points) to 2.1 min (80 atoms, 20 k-points, cell with vacuum) on 16 vCPUs (AMD EPYC), summing to 7.7 min.", "Together these used 4.7 vCPU-hours.", "These runs were for 4 cuts of its faces together."]}}